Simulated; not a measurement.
{"formula": "V4CrMn5", "space_group": "P4/mmm", "property": "orbital make-up of the electronic states", "method": {"name": "r²SCAN, with Löwdin's projections of the states", "program": "our DFT code", "known_error": "In our tests on 61 crystals, our DFT code and VASP agreed within 0.05 eV on a centre and 1 point on a share nine times in ten, but another choice of orbitals often changes a share by 10 to 60% of itself, and typically moves a centre by 0.1 eV, or by 0.3 for an early metal's d and 0.7 for a metal's p."}, "notes": ["Our DFT code projects the states on free atoms' orbitals, made orthogonal by Löwdin's method, and our own script averages over energy, so counts and shares are approximate.", "A shell's centre is the mean energy of the middle 80% of its filled states, over all its element's atoms, and its marks are the means around their 10% and 90% points. Its count includes its share of the bonds, so a formally empty shell has one too.", "Energies are from the Fermi level, and states are counted down to −12 eV, or −17 for V 3d and Cr 3d. A shell may have gaps between its marks, so its centre is a mean and needn't be a level. Weight in a distant band can pull a mark far out, and the centre too.", "Densities of states are of both spins, and are converged to about 5%, except beside narrow peaks and in dips. Those at the Fermi level are averaged over about 0.1 eV, so beside a steep edge they take in its tail.", "The rest of the states lies in shells that aren't named, such as most elements' outer s, or in no orbital, as between the atoms. Most metals' empty p shells aren't projected on, so their neighbours' counts and shares take in part of that weight.", "The remaining notes are on the crystal's structure and ground state.", "r²SCAN puts the magnetic metals Cr, Fe and Co too low in energy beside many of their compounds, so one that has been made can seem unstable, most of all where that element is among its competing phases.", "r²SCAN can give a metal moments that are too large, or that the real one lacks, and can choose the wrong order.", "r²SCAN's large moments on V or Mn made several metals' volumes over 5% too large in our tests."], "structure": {"cell": {"a": 2.994, "c": 15.082}, "sites": [["V", "2g", 0, 0, 0.2011], ["V", "2g", 0, 0, 0.4007], ["Cr", "1a", 0, 0, 0], ["Mn", "1d", 0.5, 0.5, 0.5], ["Mn", "2h", 0.5, 0.5, 0.1033], ["Mn", "2h", 0.5, 0.5, 0.3014]], "relaxed_in": "r²SCAN", "starting_structure": "a calculated one from the Open Quantum Materials Database"}, "values": {"filled_shells": {"V 3d": {"electrons_per_atom": 3.9, "centre_eV": -1.88, "lower_mark_eV": -3.6, "upper_mark_eV": -0.6}, "Cr 3d": {"electrons_per_atom": 5.0, "centre_eV": -2.72, "lower_mark_eV": -4.1, "upper_mark_eV": -1.3}, "Mn 3d": {"electrons_per_atom": 5.7, "centre_eV": -2.64, "lower_mark_eV": -3.9, "upper_mark_eV": -1.1}}, "states_at_the_fermi_level_per_eV_per_atom": 0.55, "mean_states_per_eV_per_atom_in_ranges_from_the_fermi_level": {"−1.5 to 0 eV": 0.92, "−0.3 to 0 eV": 0.53, "0 to 0.3 eV": 0.43, "0 to 1.5 eV": 0.81}, "shares_at_the_fermi_level_percent": {"V 3d": 47, "Mn 3d": 26, "Cr 3d": 7, "the rest": 20}, "states_at_the_fermi_level_per_eV_per_atom_of_its_element": {"V 3d": 0.65, "Cr 3d": 0.37, "Mn 3d": 0.29}}, "ground_state": {"method": "r²SCAN", "program": "our DFT code", "energy_above_hull_meV_per_atom": 6, "magnetic_order": "ferrimagnetic"}, "notes_on_the_results": {"notes": ["Within 1.5 eV of the Fermi level the density of states, per eV and atom and averaged over about 0.1 eV, is highest (1.74) at the upper end of that range. Within 1.5 eV of the Fermi level it is lowest (0.37) at +0.25 eV."]}, "run_times": {"this_property": ["Our DFT code, r²SCAN single point with density of states (10 atoms, 432 k-points, 2,420-point k-mesh for the density of states, spin-polarised): 44 s on 16 vCPUs (AMD EPYC)."]}}